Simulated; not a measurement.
{"formula": "Rb2TlAlO4", "space_group": "I-4", "property": "refractive index and optical absorption", "method": {"name": "r²SCAN by independent particles, moved to HSE06's gap, without excitons, local fields, phonons or spin–orbit coupling", "program": "dft", "known_error": "In our tests on 54 crystals with direct gaps over 1.2 eV, it missed the refractive index measured below the gap by 3% on average, while Abbe numbers were about a quarter too high, and absorption near the edge was often only half the measured."}, "notes": ["If p, d or f levels of Tl form a band edge, spin–orbit coupling mixes them, which can brighten a weak or forbidden transition, though not one that parity forbids.", "The onsets share the error of HSE06's gap. In our tests on 150 semiconductors to which it gave 1 to 4 eV, HSE06 missed the measured gap by 0.3 eV on average, and was up to about 1 eV too narrow in ionic ones.", "The remaining notes are on the crystal's structure and ground state.", "The gap in r²SCAN is typically 20 to 30% too narrow, by our tests."], "structure": {"cell": {"a": 6.015, "c": 7.835}, "sites": [["Rb", "2a", 0, 0, 0], ["Rb", "2c", 0, 0.5, 0.25], ["Tl", "2b", 0, 0, 0.5], ["Al", "2d", 0, 0.5, 0.75], ["O", "8g", 0.1299, 0.2833, 0.633]], "relaxed_in": "r²SCAN", "starting_structure": "a calculated one from the Alexandria database"}, "values": {"refractive_index_at_long_wavelengths": 1.81, "electronic_permittivity": 3.29, "refractive_index_at_589_nm": 1.87, "refractive_index_at_589_nm_by_polarisation": {"across c": 1.89, "along c": 1.83}, "birefringence_at_long_wavelengths": 0.056, "birefringence_at_589_nm": 0.058, "abbe_number": 17, "onset_of_direct_absorption_at_1_per_μm_eV": 3.54, "onset_above_band_gap_eV": 0.22, "onset_of_direct_absorption_at_10_per_μm_eV": 3.99, "direct_absorption_at_589_nm_per_μm": 0, "efficiency_of_an_ideal_solar_cell_0.5_μm_thick_by_direct_absorption_percent": 1.0}, "ground_state": {"method": "r²SCAN", "program": "dft", "energy_above_hull_meV_per_atom": 60, "magnetic_order": "none"}, "notes_on_the_results": {"notes": ["Every transition is moved up by 1.03 eV, which makes the least direct gap 3.54 eV, as in HSE06. The band gap in HSE06 is 3.32 eV, and without phonons nothing is absorbed between the two.", "The transition across r²SCAN's least direct gap, at Γ, is weak: its Kane energy 2|p|²/m is 0.84 eV, as a mean over polarisations (1.3 across c and 0.00 along c). That is summed over the 2 transitions within about 0.03 eV of the lowest. The first transition at that point whose mean Kane energy is 1 eV or more lies 0.07 eV higher.", "The polarisations' onsets lie close together: their spread, from where one reaches 1 per μm to where all do, is 0.01 eV.", "Up to 11 eV, the mean ε₂, smoothed by 0.1 eV, has peaks of 4.6 at 4.7 eV, 1.3 at 7.0 eV, 2.6 at 8.6 eV and 2.6 at 10.7 eV."]}, "run_times": {"this_property": ["HSE06 single point with band energies (8 atoms, 4×4×4 k-mesh, bands at 1 k-point): 10 s on 16 vCPUs (Intel Xeon).", "r²SCAN single point with independent-particle optics (8 atoms, 5×5×5 k-mesh, 58 bands, k·p interpolation between the k-points): 20 s on 4 vCPUs (Intel Xeon).", "r²SCAN single point with independent-particle optics (8 atoms, 5×5×5 k-mesh, 1 k-point for the optics, 15 empty bands): 8 s on 4 vCPUs (Intel Xeon).", "Together these used 4.5 vCPU-minutes."]}}